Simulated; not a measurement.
{"formula": "Ag2CdSnSe3S", "space_group": "Cm", "property": "Seebeck coefficient against doping and temperature", "of": {"carriers": "electrons"}, "method": {"name": "Boltzmann equation at a constant relaxation time, on HSE06's bands with spin–orbit coupling, as our own script fitted them to its levels and r²SCAN's", "program": "The DFT code and BoltzTraP2 26.3.1", "known_error": "In our tests on 16 doped crystals with gaps under 1 eV in r²SCAN, it missed 66 measured coefficients by 20 μV/K in the median, and nine in ten by under 70."}, "notes": ["BoltzTraP2 interpolated the bands from 301 k-points that symmetry leaves distinct, and misses further points near the edges by about 2 meV.", "Each mass is that of one parabolic band with as many electrons and the same conductivity or Seebeck coefficient. Those are of the electrons alone, and count the undoped crystal's own among them.", "The values without an axis are for grains of all orientations side by side. In so low a symmetry the axes are the conductivity's principal ones, which are found anew at each doping and temperature.", "While one sign of carrier conducts, the coefficient depends on how the relaxation time changes with energy, and not on its length. The second set of values has scattering in proportion to the density of states, which in doped crystals missed measurements by more, nearly always falling short, and sometimes had the wrong sign.", "The highest power factor is sought among the dopings of 10¹⁷ to 10²¹ per cm³ that give the coefficient the carriers' own sign, and leave the Fermi level within 0.5 eV of the gap.", "Doping only moves the Fermi level in the static crystal's bands, which is crude at 10²¹ per cm³. Phonon drag and polarons are left out, and whether the crystal can be so doped or so heated isn't calculated.", "The remaining notes are on the crystal's structure and ground state.", "r²SCAN+rVV10 puts Cu's and Ag's filled d levels too high, so such a compound's gap is typically 0.6 to 1.1 eV too narrow, and can close."], "caution": "Some of these results are doubtful; see the notes after them.", "values": {"net_doping_per_cm3": [1e+18, 1e+19, 1e+20, 1e+21], "seebeck_coefficient_microvolt_per_K": {"300 K": [-219, -78, -23, null], "600 K": [-313, -140, -46, null], "900 K": [-363, -189, -70, null]}, "seebeck_coefficient_with_scattering_by_density_of_states_microvolt_per_K": {"300 K": [-164, -41, -2, null], "600 K": [-250, -85, -5, null], "900 K": [-301, -123, -11, null]}, "seebeck_coefficient_by_axis_microvolt_per_K": {"best conducting": {"300 K": [-218, -78, -23, null], "600 K": [-314, -141, -46, null], "900 K": [-367, -190, -71, null]}, "second": {"300 K": [-220, -77, -23, null], "600 K": [-312, -138, -47, null], "900 K": [-357, -187, -71, null]}, "third": {"300 K": [-219, -78, -22, null], "600 K": [-314, -142, -45, null], "900 K": [-366, -191, -69, null]}}, "conductivity_over_relaxation_time_1e18_per_ohm_m_s": {"300 K": [0.22, 1.9, 12, null], "600 K": [0.2, 1.8, 12, null], "900 K": [0.18, 1.7, 11, null]}, "conductivity_over_relaxation_time_by_axis_1e18_per_ohm_m_s": {"best conducting": {"300 K": [0.23, 2.0, 12, null], "600 K": [0.2, 1.9, 12, null], "900 K": [0.19, 1.7, 12, null]}, "second": {"300 K": [0.23, 2.0, 12, null], "600 K": [0.2, 1.8, 12, null], "900 K": [0.19, 1.7, 11, null]}, "third": {"300 K": [0.21, 1.8, 12, null], "600 K": [0.19, 1.7, 11, null], "900 K": [0.18, 1.6, 11, null]}}, "undoped_seebeck_coefficient_microvolt_per_K": {"600 K": -458, "900 K": -310}, "undoped_seebeck_coefficient_with_scattering_by_density_of_states_microvolt_per_K": {"600 K": -676, "900 K": -445}, "undoped_seebeck_coefficient_by_axis_microvolt_per_K": {"best conducting": {"600 K": -274, "900 K": -197}, "second": {"600 K": -518, "900 K": -403}, "third": {"600 K": -631, "900 K": -352}}, "undoped_conductivity_over_relaxation_time_1e18_per_ohm_m_s": {"600 K": 0.0013, "900 K": 0.037}, "undoped_conductivity_over_relaxation_time_by_axis_1e18_per_ohm_m_s": {"best conducting": {"600 K": 0.0016, "900 K": 0.041}, "second": {"600 K": 0.0012, "900 K": 0.035}, "third": {"600 K": 0.0012, "900 K": 0.034}}, "undoped_carriers_of_each_sign_per_cm3": {"600 K": 5500000000000000.0, "900 K": 1.7e+17}, "fermi_level_above_the_conduction_band_bottom_eV": {"300 K": [0.01, 0.13, 0.47, null], "600 K": [-0.05, 0.11, 0.46, null], "900 K": [-0.14, 0.07, 0.44, null]}, "conductivity_mass_in_electron_masses": {"300 K": [0.13, 0.15, 0.24, null], "600 K": [0.14, 0.16, 0.24, null], "900 K": [0.16, 0.17, 0.25, null]}, "seebeck_mass_in_electron_masses": {"300 K": [0.11, 0.13, 0.16, null], "600 K": [0.12, 0.13, 0.17, null], "900 K": [0.13, 0.14, 0.17, null]}, "highest_power_factor_over_relaxation_time_1e10_W_per_m_K2_s": {"300 K": 1.3, "600 K": 3.6, "900 K": 6.4}, "doping_at_that_power_factor_per_cm3": {"300 K": 4e+18, "600 K": 1e+19, "900 K": 2e+19}, "seebeck_coefficient_at_that_power_factor_microvolt_per_K": {"300 K": -124, "600 K": -136, "900 K": -134}, "gap_of_these_bands_eV": 0.81}, "structure": {"cell": {"a": 8.29, "b": 8.4, "c": 7.368, "beta": 123.9}, "sites": [["Ag", "4b", 0, 0.2329, 0], ["Cd", "2a", 0.4971, 0, 0.4806], ["Sn", "2a", 1.0028, 0, 0.4867], ["Se", "2a", 0.6324, 0, 0.2278], ["Se", "4b", 0.1202, 0.2434, 0.7351], ["S", "2a", 0.1245, 0, 0.253]], "relaxed_in": "r²SCAN+rVV10", "starting_structure": "a calculated one from the Open Quantum Materials Database"}, "ground_state": {"method": "r²SCAN+rVV10", "program": "dft", "energy_above_hull_meV_per_atom": 18, "magnetic_order": "none"}, "notes_on_the_results": {"notes": ["The bands are r²SCAN's, corrected by a fit to HSE06's own levels at 38 k-points. Near the edges the fit misses a point that is left out of it by about 6 meV, on average.", "The bands have a gap of 0.81 eV, against a gap of 0.25 eV in r²SCAN with spin–orbit coupling. HSE06 was made self-consistent on a thin k-mesh, which can widen a narrow gap by about 0.05 eV.", "Within 0.3 eV of their bottom, the conduction bands have minima at Γ (one valley).", "The undoped values hang on the gap, and the coefficient above all on the assumption that electrons and holes have the same relaxation time. At 600 K they hold only for a perfect crystal, since a real one's defects can outnumber so few carriers. At 300 K the gap is too wide for the sums to give them.", "A null Seebeck coefficient at one doping is where the Fermi level would lie over 0.5 eV beyond the gap, which wasn't calculated."]}, "run_times": {"this_property": ["r²SCAN single point, 2 runs (8 atoms): 12 s (45 k-points) and 30 s (180 k-points) on 4 vCPUs (AMD EPYC).", "r²SCAN single point with band energies (8 atoms, 120 k-points, bands at 172 k-points): 19 s on 16 vCPUs (AMD EPYC).", "r²SCAN single point with band energies (8 atoms, 120 k-points, bands at 5 k-points): 21 s on 4 vCPUs (AMD EPYC).", "r²SCAN+SOC single point with band energies, 8 runs (8 atoms, 100 k-points): from 19 s (bands at 5 k-points) to 78 s (bands at 82 k-points) on 16 vCPUs, summing to 5.2 min.", "Gaussian-process model of a hybrid's correction to the bands, 3 runs: 1 to 2 s each on 4 vCPUs (AMD EPYC), summing to 4 s.", "HSE06+SOC single point with band energies, 2 runs (8 atoms, 16 k-points, light settings): 2.3 min (bands at 12 k-points) and 3.6 min (bands at 18 k-points) on 16 vCPUs (AMD EPYC).", "BoltzTraP2, band interpolation and Boltzmann transport (8 atoms, 8 bands, 301 irreducible k-points): 24 s on 4 vCPUs (AMD EPYC).", "BoltzTraP2, band interpolation and search for valleys (8 atoms, 8 bands, 301 irreducible k-points): 22 s on 4 vCPUs (AMD EPYC).", "Together these used 3.2 vCPU-hours."]}}